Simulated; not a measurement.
{"reaction": "RhCp(chd) + H2 → RhH(chd) + CpH", "what": "Exchange of Cp in (1,3-cyclohexadiene)(cyclopentadienyl)rhodium with H2, in the gas", "ligands": {"Cp": "cyclopentadienyl", "chd": "1,3-cyclohexadiene"}, "about": "Each species is calculated as one uncharged molecule in vacuum, in its lowest form found, whatever its form in a real solid, liquid or vapour. Molecules are chosen to fill series, and some have never been made.", "series": ["Exchange of Cp in MCp(chd) with H2, in the gas", "Exchange of X in Rh(chd)X with H2, in the gas"], "method": {"program": "The DFT code, in Gaussian basis sets, with all electrons and scalar relativity (X2C).", "structures": "Shapes, conformers and spins were searched with the learned potential OrbMol-v2. The lowest few of each spin were then relaxed in PBE0-D3(BJ), which also gave the harmonic vibrations. That used x2c-TZVPPall on C and H, and the energies' basis on other atoms.", "energies": "Single points on those structures, each with a search for lower electronic states, in x2c-TZVPPall (quadruple zeta from K on) with added diffuse functions, and with no counterpoise correction. Open shells are unrestricted, and so is a singlet where that lowers it. Each species has the spin that is lowest in ωB97M-V, which is the main method. ωB97M(2) is a double hybrid. Its second-order term can fail badly for a partly filled d shell, above all in the first row.", "CCSD(T)": "On restricted Hartree–Fock orbitals, in x2c-TZVPPall, plus MP2's change on going to x2c-QZVPPall with added diffuse functions. Hf to Hg instead have cc-pwCVTZ-PP and cc-pwCVQZ-PP, with core potentials. The valence is correlated, with any shells just under it, and the rest is frozen. It isn't extrapolated to a complete basis.", "thermal_terms": "An ideal gas at 1 bar, of rigid rotors with PBE0-D3(BJ)'s unscaled harmonic vibrations. The entropy of modes under about 100 cm⁻¹ is damped by Grimme's formula. Only one conformer counts, so entropies and free energies of floppy molecules are rough. All the methods share these terms, and the spin–orbit shift.", "charges_and_bond_orders": "Intrinsic charges and spin populations come from the DFT code's own form of intrinsic atomic orbitals, and bond orders are Wiberg–Mayer indices in similar orbitals.", "spin_orbit_coupling": "Its shift is that of self-consistent two-component PBE0, in a triple-zeta basis with spin–orbit core potentials on heavy atoms. A light degenerate radical has its first-order lowering instead, and a free F, Cl or Br atom has its hydride's shift plus that lowering (an atom's from the DFT code's built-in PBE atom)."}, "check_against_measurements": "This reaction counts as unchecked, as the check had too few cases like it. On 30 measured exchange enthalpies (nearly all the mean, per ligand, of replacing all of a centre's halides, methyls or hydrides with HF or water), ωB97M-V is off by a mean of 5 kJ/mol (11%), and passes the marks that were set beforehand.", "check_of_the_search": "Of 139 random reactions that were searched again, with 2.5 times the effort and other random starts, 0 of 263 species and 2 of 32 saddles came out over 4 kJ/mol lower. The largest fall in a barrier was 41 kJ/mol (13%). The reaction enthalpies moved by a mean of 0.1 kJ/mol (0.04%). That leaves out 1 whose repeat hadn't ended.", "products_less_reactants": {"enthalpy_at_298_K_kJ_per_mol": {"ωB97M-V": 232.3, "PBE0-D3(BJ)": 235.0, "r²SCAN-D4": 239.4, "ωB97M(2)": 270.9, "CCSD(T)": 253.8}, "agreement": "The 5 values agree on its sign. They span 39 kJ/mol, or 17% of ωB97M-V's.", "its_parts_kJ_per_mol": {"ωB97M-V electronic energy": 224.6, "spin–orbit shift": -0.3, "PBE0-D3(BJ) zero-point energy": 13.1, "heating to 298 K": -5.1}, "PBE0-D3(BJ)_entropy_at_298_K_J_per_mol_K": 70, "ωB97M-V_Gibbs_energy_at_1_bar_kJ_per_mol": {"298 K": 211, "500 K": 197, "700 K": 183}, "D3(BJ)_dispersion's_part_of_PBE0's_value_kJ_per_mol": 14.9}, "barrier": {"path": "One step, in the reactant's spin, in which one molecule of the co-reactant binds to the centre, and passes a hydrogen to the leaving ligand's donor atom. No other mechanism was searched, and one may be faster. Oxidative addition followed by reductive elimination, a common path on a centre with d electrons to spare, wasn't searched.", "search": "It's the lowest found in 24 tries with the learned potential OrbMol-v2, refined in PBE0-D3(BJ). Only the potential's own saddle, which lies close by, was followed downhill to both sides.", "check_against_measurements": "This kind of step is unchecked, as the check had no such case. A check on 9 measured activation energies (of β-hydride elimination from alkyls of B, Al and Ga, and of the decay of SiH4, Si2H6 and GeH4) missed its marks, as only 5 gave a saddle in PBE0. With ωB97M-V added for such saddles, 9 of the same cases give one, and ωB97M-V is off by a mean of 10 kJ/mol (6.3%), and most on Si2H6, whose saddle lies under its products. Its changes between like molecules are 83% off, and too few are clear for a verdict.", "notes": ["In enthalpy the saddle lies below the separate products, so parting those takes more than this barrier."], "from_the_separate_reactants_to_the_saddle_without_tunnelling": {"enthalpy_at_298_K_kJ_per_mol": {"ωB97M-V": 176.8, "PBE0-D3(BJ)": 156.2, "r²SCAN-D4": 148.0, "ωB97M(2)": 187.3, "CCSD(T)": 179.1}, "agreement": "The 5 values agree on its sign. They span 39 kJ/mol, or 22% of ωB97M-V's.", "its_parts_kJ_per_mol": {"ωB97M-V electronic energy": 177.3, "spin–orbit shift": 0.0, "PBE0-D3(BJ) zero-point energy": 5.3, "heating to 298 K": -5.8}, "PBE0-D3(BJ)_entropy_at_298_K_J_per_mol_K": -111, "ωB97M-V_Gibbs_energy_at_1_bar_kJ_per_mol": {"298 K": 210, "500 K": 234, "700 K": 258}, "D3(BJ)_dispersion's_part_of_PBE0's_value_kJ_per_mol": -5.7}, "saddle_in_PBE0-D3(BJ)": {"imaginary_wavenumber_cm⁻¹": 1030, "breaking": [{"bond": "H–H", "length_Å": 1.256, "order": 0.24}, {"bond": "Rh–C", "length_Å": 2.62, "order": 0.07}], "forming": [{"bond": "C–H", "length_Å": 1.466, "order": 0.42}, {"bond": "Rh–H", "length_Å": 1.606, "order": 0.49}], "moving_hydrogen's_intrinsic_charge_e": 0.11, "centre's_intrinsic_charge_e": 0.5, "atoms_Å": "Rh 0.000 0.000 0.000; C 0.357 -1.503 2.117; C 1.699 -1.310 2.586; C 1.938 0.042 2.619; C 0.738 0.749 2.319; C -0.292 -0.186 2.127; H -0.190 -2.434 2.156; H 2.439 -2.092 2.667; H 2.894 0.509 2.812; H 0.606 1.818 2.407; H -1.349 -0.023 2.284; C -2.696 -0.540 -1.124; C -1.711 -1.129 -2.138; C -0.347 -0.496 -2.023; C -0.205 0.902 -1.859; C -1.176 1.500 -0.988; C -2.137 0.668 -0.428; H -3.637 -0.265 -1.617; H -2.963 -1.286 -0.372; H -1.620 -2.208 -1.996; H -2.079 -0.988 -3.161; H 0.452 -1.013 -2.543; H 0.619 1.475 -2.261; H -1.047 2.522 -0.652; H -2.734 1.075 0.382; H 1.459 -0.662 -0.098; H 0.833 -1.359 0.738"}}, "rates": {"method": "Transition-state theory for this one path, with no tunnelling or recrossing, for a free precursor molecule in 100 Pa of the co-reactant. It's capped where the step or its reverse would outrun the collisions of hard spheres 5 Å across. Oxidative addition followed by reductive elimination, a common path on a centre with d electrons to spare, wasn't searched. It's the forward rate alone, in the high-pressure limit, so a small molecule at a reactor's pressure can be far slower, and a surface far faster. The rates aren't checked against measurements, and an error of 10 kJ/mol changes one 8-fold at 300 °C. The methods share their entropies, whose error can be tenfold too, and isn't in the spread.", "200 °C": {"log10_of_the_rate_per_s": {"ωB97M-V": -15.4, "PBE0-D3(BJ)": -15.5, "r²SCAN-D4": -16.0, "ωB97M(2)": -19.4, "CCSD(T)": -17.5}, "spread_across_methods_in_powers_of_ten": 4.0, "in_ωB97M-V": {"set_by": "the saddle", "ΔH_kJ_per_mol": 175, "log10_of_the_prefactor_of_exp(−ΔH/RT)_per_s": 3.8}}, "300 °C": {"log10_of_the_rate_per_s": {"ωB97M-V": -12.0, "PBE0-D3(BJ)": -11.0, "r²SCAN-D4": -11.4, "ωB97M(2)": -14.3, "CCSD(T)": -12.7}, "spread_across_methods_in_powers_of_ten": 3.3, "in_ωB97M-V": {"set_by": "the saddle", "ΔH_kJ_per_mol": 174, "log10_of_the_prefactor_of_exp(−ΔH/RT)_per_s": 3.8}}, "400 °C": {"log10_of_the_rate_per_s": {"ωB97M-V": -9.6, "PBE0-D3(BJ)": -8.0, "r²SCAN-D4": -8.2, "ωB97M(2)": -10.7, "CCSD(T)": -9.8}, "spread_across_methods_in_powers_of_ten": 2.6, "in_ωB97M-V": {"set_by": "the saddle", "ΔH_kJ_per_mol": 174, "log10_of_the_prefactor_of_exp(−ΔH/RT)_per_s": 3.8}}}, "species": [{"species": "RhCp(chd)", "name": "(1,3-cyclohexadiene)(cyclopentadienyl)rhodium", "formula": "C11H13Rh", "spin": "singlet", "spins_tried": ["singlet", "triplet"], "starts_relaxed": {"by the learned potential": 54, "by DFT, until clearly higher": 4}, "in_PBE0-D3(BJ)": {"bonds_to_the_centre": [{"ligand": "Cp", "count": 1, "binds": "by 5 of its 5 possible donor atoms", "distances_Å": {"Rh–C": [2.205, 2.206, 2.224, 2.23, 2.275]}, "sum_of_those_bonds'_orders": 1.14, "ligand's_intrinsic_charge_e": -0.39}, {"ligand": "chd", "count": 1, "binds": "by 4 of its 4 possible donor atoms", "distances_Å": {"Rh–C": [2.087, 2.087, 2.122, 2.123]}, "sum_of_those_bonds'_orders": 1.85, "ligand's_intrinsic_charge_e": -0.3}], "angles_degrees": {"Cp–Rh–chd": [176]}, "centre's_charge_e": {"intrinsic": 0.69, "Bader": 0.47}, "dipole_moment_D": 0.32, "highest_filled_level_eV": -5.61, "orbital_gap_eV": 5.35, "zero_point_energy_kJ_per_mol": 550.3, "entropy_at_298_K_J_per_mol_K": 422, "strongest_harmonic_infrared_bands_[cm⁻¹,km/mol]": [[804, 48], [821, 28], [3024, 120], [3092, 31], [3150, 37]], "atoms_Å": "Rh 0.000 0.000 0.000; C 0.489 -1.658 1.371; C 1.690 -0.921 1.125; C 1.522 0.384 1.647; C 0.206 0.480 2.162; C -0.426 -0.795 2.012; H 0.316 -2.691 1.114; H 2.582 -1.309 0.658; H 2.252 1.178 1.621; H -0.234 1.350 2.624; H -1.423 -1.050 2.334; C -2.542 -0.173 -1.603; C -1.579 -1.137 -2.296; C -0.151 -0.774 -1.971; C 0.282 0.584 -1.984; C -0.615 1.480 -1.337; C -1.774 0.848 -0.800; H -3.184 0.336 -2.332; H -3.212 -0.717 -0.934; H -1.765 -2.163 -1.973; H -1.725 -1.127 -3.383; H 0.591 -1.515 -2.256; H 1.257 0.903 -2.329; H -0.358 2.517 -1.163; H -2.372 1.446 -0.119"}}, {"species": "H2", "name": "hydrogen", "formula": "H2", "smiles": "[H][H]", "spin": "singlet"}, {"species": "RhH(chd)", "name": "(1,3-cyclohexadiene)hydridorhodium", "formula": "C6H9Rh", "spin": "singlet", "spins_tried": ["singlet", "triplet"], "starts_relaxed": {"by the learned potential": 46, "by DFT, until clearly higher": 5}, "in_PBE0-D3(BJ)": {"bonds_to_the_centre": [{"ligand": "H", "count": 1, "distances_Å": {"Rh–H": 1.598}, "bond_order": 0.71, "relaxed_force_constant_N_per_m": 198, "ligand's_intrinsic_charge_e": -0.27}, {"ligand": "chd", "count": 1, "binds": "by 4 of its 4 possible donor atoms", "distances_Å": {"Rh–C": [2.017, 2.061, 2.166, 2.308]}, "sum_of_those_bonds'_orders": 1.85, "ligand's_intrinsic_charge_e": -0.09}], "angles_degrees": {"H–Rh–chd": [133]}, "centre's_charge_e": {"intrinsic": 0.36, "Bader": 0.3}, "dipole_moment_D": 2.42, "highest_filled_level_eV": -5.79, "orbital_gap_eV": 4.12, "zero_point_energy_kJ_per_mol": 346.0, "entropy_at_298_K_J_per_mol_K": 349, "strongest_harmonic_infrared_bands_[cm⁻¹,km/mol]": [[420, 30], [828, 33], [1962, 391], [3023, 39], [3047, 29]], "atoms_Å": "Rh 0.000 0.000 0.000; H -0.462 -1.186 0.967; C 1.145 2.630 0.425; C 1.898 1.742 1.417; C 1.742 0.284 1.064; C 1.993 -0.139 -0.273; C 1.555 0.786 -1.287; C 0.900 1.934 -0.883; H 1.690 3.565 0.248; H 0.179 2.926 0.846; H 2.968 1.987 1.413; H 1.545 1.923 2.433; H 1.951 -0.426 1.856; H 2.444 -1.088 -0.534; H 1.559 0.483 -2.327; H 0.374 2.505 -1.641"}}, {"species": "CpH", "name": "cyclopentadiene", "formula": "C5H6", "smiles": "C1=CCC=C1", "spin": "singlet"}], "run_times": ["search over shapes, conformers and spins, with the learned potential OrbMol-v2, 4 runs (2 to 25 atoms): 10 to 203 s each on 4 vCPUs (AMD EPYC, Intel Xeon).", "PBE0-D3(BJ) relaxations and vibrations, in the DFT code (25 atoms): 451 s on 16 vCPUs (AMD EPYC).", "single points in four functionals, with PBE0's charges and bond orders, in the DFT code, 2 runs (25 to 27 atoms): 148 to 175 s each on 16 vCPUs (AMD EPYC).", "PBE0-D3(BJ) relaxations and vibrations, in the DFT code, 2 runs (2 to 11 atoms): 3 to 23 s each on 4 vCPUs (AMD EPYC).", "single points in four functionals, with PBE0's charges and bond orders, in the DFT code, 2 runs (2 to 11 atoms): 10 to 40 s each on 4 vCPUs (AMD EPYC).", "PBE0-D3(BJ) relaxations and vibrations, in the DFT code (16 atoms): 281 s on 8 vCPUs (AMD EPYC).", "single points in four functionals, with PBE0's charges and bond orders, in the DFT code (16 atoms): 414 s on 8 vCPUs (AMD EPYC).", "PBE0 single points without and with spin–orbit coupling, in the DFT code, 2 runs (25 to 27 atoms): 25 to 56 s each on 8 vCPUs (AMD EPYC, Intel Xeon).", "CCSD(T) in a triple-zeta basis, and MP2 in a quadruple-zeta one, in the DFT code, 2 runs (25 to 27 atoms): 45 to 58 s each on one H200.", "PBE0 single points without and with spin–orbit coupling, in the DFT code, 3 runs (2 to 16 atoms): 3 to 19 s each on 4 vCPUs (AMD EPYC).", "CCSD(T) in a triple-zeta basis, and MP2 in a quadruple-zeta one, in the DFT code (2 atoms): 3 s on 4 vCPUs (AMD EPYC).", "CCSD(T) in a triple-zeta basis, and MP2 in a quadruple-zeta one, in the DFT code (16 atoms): 251 s on 16 vCPUs (AMD EPYC).", "CCSD(T) in a triple-zeta basis, and MP2 in a quadruple-zeta one, in the DFT code (11 atoms): 24 s on 8 vCPUs (AMD EPYC).", "search for the saddle point, with the learned potential OrbMol-v2 (27 atoms): 513 s on 4 vCPUs (AMD EPYC).", "PBE0-D3(BJ) saddle search and vibrations, in the DFT code (27 atoms): 154 s on 16 vCPUs (AMD EPYC)."]}